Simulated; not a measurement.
{"formula": "TaCoNiPt", "space_group": "Pmmm", "property": "magnetic ground state among collinear orders", "method": {"name": "r²SCAN", "program": "dft", "known_error": "On metals of V to Ni other than oxides and halides in our tests, it told rightly whether a magnet has a net moment or is an antiferromagnet in 82 of 96, made strong magnets' net moments 14% too large on average, and gave moments to 13 of 22 that have no magnetic order. Its competing phases and elements may have used any of our builds. Put on one zero, their energies agreed within 0.13 meV per atom in nine of ten, but about one magnetic run in fifty ended in another state."}, "notes": ["The moments are spins alone, and a site's is that within a sphere whose radius is about 0.4 of its atom's shortest bond.", "The values with spin–orbit coupling rest on a further run, with no atom moved and the spins started along c. All the others leave it out.", "r²SCAN puts the magnetic metals Cr, Fe and Co too low in energy beside many of their compounds, so one that has been made can seem unstable, most of all where that element is among its competing phases.", "Plain r²SCAN's moments in the antiferromagnetic metals that we tested were about right where the measured ones are large, but 1 to 2 μB too high where those are about 2 μB or less. Plain r²SCAN also gives moments, small or large, to many metals that have no magnetic order."], "caution": "Some of these results are doubtful; see the notes after them.", "values": {"magnetic_order": "antiferromagnetic", "kind_of_order_is_decided_in_this_method": true, "net_moment_μB_per_formula_unit": 0.0, "site_moments_μB": {"Co": [0.87, -0.87]}, "with_spin_orbit": {"sizes_of_spin_moments_μB": {"Co": 0.85}}, "without_it_on_the_same_k_points": {"sizes_of_spin_moments_μB": {"Co": 0.83}}, "list_of_orders": [{"order": "the ground state's order (spins opposed in none of the Co–Co pairs at 3.63 Å, all at 3.72 Å and all at 3.89 Å)", "energy_meV_per_magnetic_atom": -9.3}, {"order": "spins opposed in all of the Co–Co pairs at 3.63 Å, all at 3.72 Å and none at 3.89 Å (0.6 μB on Co)", "energy_meV_per_magnetic_atom": -2.9}, {"order": "spins opposed in all of the Co–Co pairs at 3.63 Å, all at 3.72 Å and all at 3.89 Å (0.4 μB on Co)", "energy_meV_per_magnetic_atom": -0.3}, {"order": "no moments", "energy_meV_per_magnetic_atom": 0}]}, "structure": {"cell": {"a": 3.639, "b": 3.742, "c": 3.877}, "sites": [["Ta", "1a", 0, 0, 0], ["Co", "1f", 0.5, 0.5, 0], ["Ni", "1d", 0.5, 0, 0.5], ["Pt", "1g", 0, 0.5, 0.5]], "relaxed_in": "r²SCAN", "starting_structure": "a calculated one from the Alexandria database"}, "ground_state": {"method": "r²SCAN", "program": "dft", "energy_above_hull_meV_per_atom": 55}, "notes_on_the_results": {"notes": ["By their coarse meshes of k-points, the list's energies can be several meV off.", "Spins are parallel out to 3.64 Å, and opposed in all of the Co–Co pairs at 3.74 Å and in all at 3.88 Å. The spins form alternating (011) layers, 2.7 Å apart. DFT often gives a metal weak moments that the real one lacks, so this one's may not be real.", "This is the lowest state found from ten collinear starts. The list's distances and energies, per Co, are from rougher runs with fewer k-points, on the structure relaxed from parallel spins. With the two compared states relaxed and with the full k-points, this state lies 11.0 meV per Co below the state without moments."]}}